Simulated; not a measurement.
{"formula": "Y5BiSe5", "space_group": "C2/m", "property": "electric field gradients and quadrupole couplings", "method": {"name": "r²SCAN+rVV10", "program": "dft", "known_error": "In our tests on 74 crystals, 83 quadrupole couplings of various elements lay typically 10% from the measured ones, and within 25% four times in five, though small ones can be far off."}, "notes": ["The gradients are for atoms at rest. Vzz is the tensor's principal value of largest size. A coupling is the size of eQVzz/h, for the isotope's tabulated quadrupole moment Q (Stone, IAEA, INDC(NDS)-0833, 2021, and for Bi arXiv:2503.19488). A site's number counts its element's sites in the structure's order. The gradients are calculated with harder PAW data than usual, which can change the gradients at elements other than Bi by about a tenth.", "Spin–orbit coupling is left out, which can move the gradients at and beside Bi. In our tests it moved some heavy elements' by next to nothing, and Bi's in Bi₂Se₃ by over half."], "caution": "Some of these results are doubtful; see the notes after them.", "values": {"sites": {"Y1": {"Vzz_1e21_V_per_m2": -5.7, "asymmetry": 0.14}, "Y2": {"Vzz_1e21_V_per_m2": -2.75, "asymmetry": 0.82}, "Y3": {"Vzz_1e21_V_per_m2": 3.88, "asymmetry": 0.8}, "Bi": {"Vzz_1e21_V_per_m2": 3.08, "asymmetry": 0.48, "Vzz_axis": "towards a neighbouring Y", "isotope": "209Bi", "quadrupole_coupling_size_MHz": 31.5, "highest_NQR_line_MHz": 5.15}, "Se1": {"Vzz_1e21_V_per_m2": -6.6, "asymmetry": 0.5}, "Se2": {"Vzz_1e21_V_per_m2": -3.26, "asymmetry": 0.54}, "Se3": {"Vzz_1e21_V_per_m2": -4.09, "asymmetry": 0.2}}}, "structure": {"cell": {"a": 12.967, "b": 5.857, "c": 8.262, "beta": 108.21}, "sites": [["Y", "2a", 0, 0, 0], ["Y", "4i", 0.3302, 0, 0.6531], ["Y", "4i", 0.3326, 0, 0.181], ["Bi", "2b", 0, 0.5, 0], ["Se", "2d", 0, 0.5, 0.5], ["Se", "4i", 0.1627, 0, 0.3352], ["Se", "4i", 0.1711, 0, 0.8384]], "relaxed_in": "r²SCAN+rVV10", "starting_structure": "a calculated one from the Alexandria database"}, "ground_state": {"method": "r²SCAN+rVV10", "program": "dft", "energy_above_hull_meV_per_atom": 53, "magnetic_order": "none"}, "notes_on_the_results": {"notes": ["At Bi, a coarser mesh of k-points changes the gradient by 19%.", "By Löwdin's projections, Bi's p orbital along the axis of Vzz holds 1.32 electrons, and the two across it 1.32 each on average. These counts move charge from anions to cations, so they compare only between sites with like neighbours, and to about 0.03 electron. In our tests an imbalance of under 0.2 electron followed the gradient poorly.", "At Y1, Y2, Y3, Se1, Se2 and Se3, a coarser mesh of k-points may change the gradient by up to a quarter, or by 0.04 × 10²¹ V/m² where it is small.", "Where the asymmetry is near 1, Vzz's sign and axis say little."]}, "run_times": {"this_property": ["r²SCAN+rVV10 single point with electric field gradients, 2 runs (11 atoms, 800 eV cutoff): 46 s (288 k-points) and 79 s (648 k-points) on 16 vCPUs (AMD EPYC).", "r²SCAN+rVV10 single point (11 atoms, 288 k-points): 22 s on 16 vCPUs (AMD EPYC).", "Together these used 39 vCPU-minutes."]}}